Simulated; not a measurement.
{"formula": "Sr5Ag2Ga", "space_group": "I4/mcm", "property": "magnetic moments under pressure", "method": {"name": "r²SCAN, from cells of slightly less and more volume with the shape and atoms relaxed, at 0 K", "program": "dft", "known_error": "In our tests of r²SCAN on three strongly magnetic metals, the net moment's fall with pressure was within 12% of the measured one in two of them, but three times too small in YFe₂, and in 29 crystals whose d ln m/d ln V was 1 or more, another meta-GGA found no magnetic order in half, and typically differed by a factor of two in the rest."}, "caution": "The crystal's structure or ground state is in some doubt; see the notes after the results.", "structure": {"cell": {"a": 8.462, "c": 15.837}, "sites": [["Sr", "4c", 0, 0, 0], ["Sr", "16l", 0.1739, 0.6739, 0.1451], ["Ag", "8h", 0.3824, 0.8824, 0], ["Ga", "4a", 0, 0, 0.25]], "relaxed_in": "r²SCAN", "starting_structure": "a calculated one from the Alexandria database"}, "values": {"log_moment_slope_with_log_volume": -0.96, "hydrostatic_bulk_modulus_GPa": 24.8}, "ground_state": {"method": "r²SCAN", "program": "dft", "energy_above_hull_meV_per_atom": 9, "magnetic_order": "ferromagnetic", "kind_of_order_is_decided_in_this_method": false}, "notes_on_the_results": {"notes": ["With 2% less and more volume (steps of 0.02 in ln V), and the shape and atoms relaxed, in the same magnetic order, the pressure changes by +0.51 and −0.48 GPa, which is a bulk modulus of 24.8 GPa. Each 1% of volume changes a by 0.29% and c by 0.43%.", "The integral of the spin density's size, which is 0.08 μB per atom, changes by +2.34% when squeezed and by −1.49% when stretched, so d ln m/d ln V is −0.96. The net moment changes by +0.013 and −0.010 μB per formula unit.", "The remaining notes are on the crystal's structure and ground state.", "The magnetic order is undecided, since a rougher run with opposed spins, which are slight within the atomic spheres, ended near or below parallel spins and wasn't followed up. DFT often gives a metal weak moments that the real one lacks, so this one's may not be real."]}, "run_times": {"this_property": ["r²SCAN relaxation in a fixed cell, 5 runs (16 atoms, 200 k-points, spin-polarised): from 45 s (2 steps) to 1.8 min (1 step) on 16 vCPUs, summing to 5.9 min."]}}